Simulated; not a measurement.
{"material": "amorphous In₆₂Si₁₉Zn₁₉ oxide", "family": "amorphous oxide semiconductors", "design": {"base": "In", "second": "Zn", "second_percent": 19, "third": "Si", "third_percent": 19, "fourth": null, "fourth_percent": 0}, "nominal_atomic_percent": {"In": 24.8, "O": 60.0, "Si": 7.6, "Zn": 7.6}, "method": "One cell of this glass, which learned potentials quenched from the melt and DFT then relaxed. One cell's values scatter about the glass's. Springs kept the hot anions from pairing. So fast a quench leaves more disorder than a real glass has, and the composition may really crystallise or unmix. VASP then calculated the cells in r²SCAN+rVV10 at one k-point, without spin. A cell counts as relaxed if no force is over 0.15 eV/Å. A learned potential proposes how the ions follow a strain or a field, and directions in which it slides are pinned. That can leave one cell's modulus a fifth too high. The moduli are Voigt's averages, an upper bound. Neighbours are counted within 1.32 times the cation's usual distance to its three nearest anions, and their means are over the cations. The mean bond length averages each kind of bond's median. The formation energy is from the elements' crystals and molecules, whose runs had their own cutoff and k-meshes, with no correction. The electrons' responses are plain r²SCAN's. The spectrum is of independent electrons on a finer mesh, with the empty bands raised by HSE06's shift. Tauc's line is fitted where α is 30,000 to 200,000 per cm, and no gap is given where it ends well below the cells' lowest transitions. The index is at 633 nm, from ε∞ in a finite field, with that spectrum's dispersion.", "check_against_measurements": {"summary": "Against measurements on dense films and bulk glasses of oxides and oxynitrides, this method's mean error, and its root-mean-square error in a change, were: density 1% low and 5% (45 cases); Young's modulus 18% low and 21% (29 cases); index 1% high and 3% (34 cases); dielectric constant κ 3% low and 37% (76 cases); Tauc gap 13% low and 23% (31 cases, and 1 with no value). Over amorphous materials of all sorts, they were 1% high and 2% for 50 bond lengths, and 1% high and 13% for 53 coordination numbers. No formation energy or thermal conductivity was compared.", "properties": {"density": {"bar": "met", "least_change_taken_as_resolved": "12%"}, "Young's modulus": {"bar": "missed, with an error in a change of 21% (23% among films), against a bar of 11% and 64% for predicting no change", "least_change_taken_as_resolved": "26%"}, "refractive index": {"bar": "missed, with an error in a change of 4.1% among films, against a bar of 3.5% and 19% for predicting no change", "least_change_taken_as_resolved": "7%"}, "dielectric constant κ": {"bar": "missed, with an error in a change of 37% (45% among films), against a bar of 15% and 90% for predicting no change", "least_change_taken_as_resolved": "57%"}, "mean bond length": {"bar": "missed, with an error in a change of 2.7% among films, against a bar of 2% and 22% for predicting no change", "least_change_taken_as_resolved": "4%"}, "mean coordination number": {"bar": "missed, with an error in a change of 13% (15% among films), against a bar of 10% and 69% for predicting no change", "least_change_taken_as_resolved": "17%"}}}, "atoms_in_the_cell": {"In": 26, "O": 63, "Si": 8, "Zn": 8}, "density_g_per_cm3": 6.116, "youngs_modulus_gpa": 100.627, "mean_coordination": 5.19, "mean_bond_length_angstrom": 2.053, "formation_energy_ev_per_atom": -2.014, "bulk_modulus_gpa": 106.48, "shear_modulus_gpa": 37.478, "failures": [], "structure_from_the_learned_potential": {"cubic_cell_side_angstrom": 10.904, "positions_angstrom": {"In": [[0.93, 4.93, 6.938], [3.712, 8.14, 0.128], [4.957, 10.091, 2.865], [8.377, 0.36, 3.256], [9.266, 8.143, 4.414], [0.926, 8.258, 6.805], [3.777, 6.584, 8.054], [10.902, 2.155, 1.625], [0.988, 10.102, 9.588], [3.414, 4.649, 4.056], [8.944, 10.234, 7.354], [1.562, 2.531, 9.389], [0.638, 2.611, 4.741], [5.977, 5.953, 5.695], [8.525, 5.509, 2.328], [2.672, 7.76, 4.454], [6.434, 8.324, 8.731], [6.252, 3.175, 3.334], [6.499, 9.129, 5.794], [10.35, 7.849, 1.069], [3.734, 4.17, 10.695], [4.013, 10.393, 7.978], [6.954, 4.278, 8.326], [4.185, 3.062, 6.879], [0.694, 10.369, 3.637], [6.411, 6.145, 0.127]], "O": [[8.248, 3.956, 3.801], [6.943, 1.444, 4.319], [4.888, 10.017, 4.915], [5.218, 3.956, 4.95], [8.291, 7.315, 1.205], [1.575, 0.73, 5.204], [8.362, 4.229, 0.634], [0.079, 10.091, 7.465], [2.804, 9.618, 6.328], [2.727, 9.777, 3.77], [4.288, 0.709, 1.563], [1.593, 7.451, 0.298], [6.337, 5.478, 2.165], [2.731, 10.176, 0.062], [1.305, 8.197, 8.849], [6.746, 2.306, 1.576], [7.018, 7.54, 4.44], [3.864, 3.218, 2.508], [4.375, 6.509, 4.353], [0.63, 3.731, 2.899], [5.96, 3.988, 10.499], [1.752, 1.24, 2.381], [2.943, 2.062, 0.078], [10.632, 5.848, 1.735], [9.292, 0.863, 1.205], [5.983, 8.235, 10.771], [5.515, 7.611, 6.91], [6.239, 10.269, 7.695], [7.81, 5.026, 6.217], [0.518, 8.487, 4.776], [7.935, 10.32, 10.215], [7.245, 6.274, 9.105], [8.635, 1.303, 7.184], [10.374, 9.64, 0.004], [10.287, 1.228, 3.629], [3.87, 0.996, 6.476], [4.384, 8.236, 2.116], [9.067, 4.315, 8.592], [10.257, 4.003, 5.602], [4.313, 6.152, 10.3], [7.736, 2.192, 9.937], [2.189, 0.584, 8.663], [1.919, 5.974, 3.333], [3.816, 1.131, 3.988], [6.134, 2.468, 7.594], [2.128, 4.79, 0.947], [3.271, 3.482, 8.734], [10.528, 6.557, 6.971], [10.363, 6.571, 9.986], [8.447, 9.918, 5.2], [9.391, 6.118, 4.233], [2.391, 6.681, 6.383], [1.797, 5.676, 8.927], [8.262, 8.337, 7.616], [0.128, 3.165, 10.742], [10.241, 0.817, 9.566], [4.052, 8.506, 8.936], [5.054, 5.019, 7.414], [9.995, 9.24, 2.716], [6.976, 9.981, 2.454], [2.303, 3.753, 5.629], [4.832, 0.444, 9.8], [0.534, 2.729, 7.58]], "Si": [[8.936, 4.771, 5.067], [3.68, 0.607, 10.901], [1.145, 5.133, 2.149], [1.058, 6.863, 9.757], [9.344, 0.051, 10.692], [7.213, 3.085, 0.268], [3.326, 10.86, 5.193], [3.309, 1.681, 2.555]], "Zn": [[1.082, 0.819, 7.055], [5.703, 7.125, 2.987], [7.113, 1.725, 6.127], [9.875, 4.656, 10.344], [6.611, 0.913, 9.012], [7.378, 9.102, 0.833], [9.557, 2.443, 8.43], [9.064, 6.532, 8.21]]}}, "structure_relaxed_by_dft": {"cubic_cell_side_angstrom": 10.878, "positions_angstrom": {"In": [[0.924, 4.918, 6.925], [3.703, 8.117, 0.133], [4.939, 10.058, 2.857], [8.352, 0.36, 3.248], [9.244, 8.12, 4.411], [0.922, 8.236, 6.782], [3.766, 6.57, 8.041], [10.856, 2.172, 1.618], [0.993, 10.07, 9.559], [3.402, 4.637, 4.035], [8.917, 10.225, 7.342], [1.572, 2.54, 9.363], [0.63, 2.605, 4.744], [5.955, 5.945, 5.686], [8.501, 5.481, 2.332], [2.681, 7.749, 4.442], [6.426, 8.319, 8.717], [6.218, 3.151, 3.323], [6.487, 9.115, 5.768], [10.309, 7.832, 1.061], [3.752, 4.153, 10.691], [4.009, 10.37, 7.946], [6.941, 4.279, 8.301], [4.175, 3.062, 6.857], [0.684, 10.348, 3.615], [6.401, 6.139, 0.135]], "O": [[8.211, 3.932, 3.81], [6.897, 1.418, 4.302], [4.859, 9.988, 4.903], [5.196, 3.938, 4.946], [8.251, 7.279, 1.193], [1.574, 0.728, 5.185], [8.38, 4.179, 0.659], [0.076, 10.057, 7.452], [2.785, 9.595, 6.309], [2.713, 9.758, 3.744], [4.286, 0.7, 1.556], [1.585, 7.439, 0.31], [6.314, 5.435, 2.163], [2.725, 10.145, 0.063], [1.331, 8.165, 8.824], [6.74, 2.266, 1.573], [7.011, 7.514, 4.426], [3.879, 3.218, 2.479], [4.368, 6.494, 4.346], [0.622, 3.73, 2.903], [5.973, 3.97, 10.477], [1.737, 1.238, 2.353], [2.946, 2.061, 0.087], [10.596, 5.834, 1.723], [9.259, 0.863, 1.199], [5.956, 8.228, 10.754], [5.506, 7.609, 6.896], [6.239, 10.266, 7.661], [7.784, 5.028, 6.22], [0.509, 8.474, 4.754], [7.914, 10.274, 10.173], [7.226, 6.27, 9.092], [8.63, 1.317, 7.143], [10.35, 9.619, 0.003], [10.252, 1.232, 3.629], [3.858, 1.001, 6.456], [4.354, 8.201, 2.125], [9.055, 4.32, 8.568], [10.225, 3.989, 5.608], [4.305, 6.136, 10.284], [7.75, 2.168, 9.91], [2.195, 0.587, 8.65], [1.903, 5.978, 3.337], [3.799, 1.144, 3.971], [6.118, 2.467, 7.586], [2.138, 4.782, 0.961], [3.288, 3.478, 8.722], [10.503, 6.548, 6.944], [10.327, 6.578, 9.965], [8.433, 9.906, 5.185], [9.369, 6.093, 4.223], [2.389, 6.658, 6.369], [1.772, 5.636, 8.918], [8.248, 8.324, 7.599], [0.135, 3.162, 10.707], [10.219, 0.812, 9.532], [4.049, 8.494, 8.917], [5.046, 5.014, 7.405], [9.948, 9.221, 2.701], [6.955, 9.946, 2.463], [2.295, 3.748, 5.609], [4.833, 0.44, 9.773], [0.542, 2.721, 7.552]], "Si": [[8.906, 4.753, 5.069], [3.677, 0.602, 10.872], [1.139, 5.131, 2.15], [1.056, 6.842, 9.742], [9.316, 0.052, 10.659], [7.219, 3.056, 0.271], [3.303, 10.846, 5.172], [3.298, 1.683, 2.53]], "Zn": [[1.082, 0.806, 7.037], [5.693, 7.096, 2.974], [7.075, 1.709, 6.11], [9.864, 4.658, 10.317], [6.59, 0.929, 8.977], [7.358, 9.082, 0.841], [9.538, 2.443, 8.413], [9.039, 6.523, 8.189]]}}, "run_times": ["melt and quench on the learned potential PET-MAD-S 1.6 (with VASP's single points, to correct its pressure), 6 runs (105 atoms): 2,773 to 6,361 s each on 16 vCPUs (AMD EPYC, Intel Xeon).", "r²SCAN+rVV10 relaxation in VASP, 6 runs (105 atoms): 791 to 6,114 s each on 16 vCPUs (AMD EPYC, Intel Xeon).", "r²SCAN response to a field in VASP, 4 runs (105 atoms): 1,436 to 3,995 s each on 16 vCPUs (AMD EPYC, Intel Xeon).", "r²SCAN+rVV10 force constants in VASP, 4 runs (105 atoms): 1,558 to 2,364 s each on 16 vCPUs (AMD EPYC).", "r²SCAN+rVV10 elastic constants in VASP, 6 runs (105 atoms): 2,346 to 4,166 s each on 16 vCPUs (AMD EPYC, Intel Xeon).", "HSE06 levels in VASP, 4 runs (105 atoms): 263 to 484 s each on 16 vCPUs (AMD EPYC, Intel Xeon).", "r²SCAN optical spectrum in VASP, 4 runs (105 atoms): 1,950 to 2,929 s each on 16 vCPUs (AMD EPYC)."]}